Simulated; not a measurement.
{"formula": "LiNb3Rh4Bi4", "space_group": "I-42m", "property": "effective masses", "method": {"name": "r²SCAN without spin–orbit coupling or phonons, as the bare bands' conductivity masses, averaged over each edge's carriers at 300 K", "program": "The DFT code and BoltzTraP2 26.3.1", "known_error": "We have no test on the edges of a gap that may lie between d levels, whose masses depend strongly on the functional."}, "notes": ["A carrier's mass is the harmonic mean over directions.", "The distance to the next band is the least at one k-point, among the states within 0.1 eV of the edge.", "Spin–orbit coupling on its heavy atoms can change the masses markedly.", "Coordinates of k are in the reciprocal axes of the conventional cell."], "caution": "The crystal's structure or ground state is in some doubt; see the notes after the results.", "structure": {"cell": {"a": 6.294, "c": 12.488}, "sites": [["Li", "2a", 0, 0, 0], ["Nb", "2b", 0, 0, 0.5], ["Nb", "4d", 0, 0.5, 0.25], ["Rh", "8i", 0.2309, 0.2309, 0.3688], ["Bi", "4c", 0, 0.5, 0], ["Bi", "4e", 0, 0, 0.2331]], "relaxed_in": "r²SCAN", "starting_structure": "a calculated one from the Open Quantum Materials Database"}, "values": {"electron_mass_mₑ": 0.52, "electron_masses_by_direction_mₑ": {"in the ab plane": 0.72, "along c": 0.33}, "electron_density_of_states_mass_mₑ": 0.57, "effective_density_of_conduction_states_at_300_K_per_cm3": 1.1e+19, "conduction_bottom_at": "zone-boundary point k = (0, 0, 1)", "distance_to_the_next_conduction_band_eV": 0.01, "hole_mass_mₑ": 0.79, "hole_masses_by_direction_mₑ": {"in the ab plane": 0.55, "along c": 8.5}, "hole_density_of_states_mass_mₑ": 2.2, "effective_density_of_valence_states_at_300_K_per_cm3": 8.4e+19, "valence_top_at": "zone-boundary point k = (0.5, 0.5, 0.5)", "distance_to_the_next_valence_band_eV": 0.01}, "ground_state": {"method": "r²SCAN", "program": "dft", "energy_above_hull_meV_per_atom": 0, "magnetic_order": "none"}, "notes_on_the_results": {"notes": ["The remaining notes are on the crystal's structure and ground state.", "Spin–orbit coupling narrows the gap in r²SCAN little, if at all. In our tests on such compounds of Pb, Bi or Po, that gap was typically 20 to 30% narrower than HSE06's, which may itself be too wide."]}, "run_times": {"this_property": ["r²SCAN single point with band energies (12 atoms, 5×5×5 k-mesh, bands at 27 k-points): 33 s on 4 vCPUs (Intel Xeon).", "r²SCAN single point with band energies, 5 runs (12 atoms, 5×5×5 k-mesh): from 20 s to 74 s (both of those: bands at 320 k-points) on 16 vCPUs, summing to 3.2 min.", "BoltzTraP2, band interpolation and Boltzmann transport (12 atoms, 6 bands, 605 irreducible k-points): 11 s on 4 vCPUs (Intel Xeon).", "Together these used 54 vCPU-minutes."]}}